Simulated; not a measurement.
{"formula": "Mn6O7F5", "space_group": "Cm", "property": "piezoelectric response", "method": {"name": "r²SCAN+U (U = 1.7 eV on Mn), from the Berry phases and stresses of strained cells, the Born charges and the vibrations at Γ, at 0 K, with those charges from Berry phases, and with the electronic permittivity in HSE06, in its magnetic order and averaged over that order's domains", "program": "dft", "known_error": "In our tests of r²SCAN on three crystals like wurtzite, d₃₃ was 2 to 20% from the measured one, and a soft crystal's coefficients, or those whose electrons' and atoms' parts largely cancel, can be much further off; none of those tests was on a magnet."}, "notes": ["Perturbation theory here doesn't take r²SCAN with spin, so the electronic permittivity, on which k² and g rest in part, is HSE06's. In our tests HSE06's electronic permittivity was 5% below the measured one in MnO, and 7 to 25% below PBEsol+U's in four oxides.", "The coefficients are the independent ones of one structural domain, in Voigt's notation, with x along a and y in the plane of a and b. e is for a held strain, and d for a free crystal. Both change sign in the inverted crystal.", "The remaining notes are on the crystal's structure and ground state.", "In our tests on oxides, the gap in r²SCAN with a U missed measured ones by 0.5 eV on average, and was about as often too wide as too narrow.", "r²SCAN+U can choose the wrong magnetic order, or give one to a crystal that really has none."], "values": {"largest_longitudinal_e_C_per_m2": 0.37, "largest_longitudinal_d_pC_per_N": 3.2, "largest_shear_d_pC_per_N": 3.3, "size_of_hydrostatic_d_pC_per_N": 2.8, "largest_longitudinal_g_mV_m_per_N": 37.7, "largest_thickness_coupling_k2_percent": 1.3, "largest_shear_thickness_coupling_k2_percent": 0.9, "largest_clamped_film_e31f_C_per_m2": 0.18, "largest_harvesting_figure_GPa": 0.34, "e_C_per_m2": {"e11": -0.12, "e12": 0.14, "e13": -0.09, "e15": 0.08, "e24": 0.0, "e26": 0.01, "e31": 0.21, "e32": 0.0, "e33": 0.22, "e35": -0.12}, "d_pC_per_N": {"d11": -0.8, "d12": 0.3, "d13": -0.7, "d15": 1.7, "d24": -0.1, "d26": 0.3, "d31": 1.1, "d32": 0.0, "d33": 1.5, "d35": -3.3}, "elastic_constants_GPa": {"C11": 170, "C12": 56.6, "C13": 103, "C22": 449, "C23": 74.6, "C33": 207, "C44": 59.5, "C55": 76.0, "C66": 46.3, "C15": 38.7, "C25": 48.7, "C35": 59.5, "C46": 34.3}}, "structure": {"cell": {"a": 9.178, "b": 6.163, "c": 7.886, "beta": 117.65}, "sites": [["Mn", "2a", 0, 0, 0], ["Mn", "2a", 0.0094, 0, 0.4871], ["Mn", "2a", 0.3375, 0, 0.8335], ["Mn", "2a", 0.3496, 0, 0.3227], ["Mn", "2a", 0.666, 0, 0.1793], ["Mn", "2a", 0.6683, 0, 0.6482], ["O", "2a", 0.575, 0, 0.3909], ["O", "4b", 0.0007, 0.3025, 0.0052], ["O", "4b", 0.1734, 0.1976, 0.6608], ["O", "4b", 0.3427, 0.3048, 0.3227], ["F", "2a", 0.127, 0, 0.2973], ["F", "2a", 0.2174, 0, 0.0184], ["F", "2a", 0.4627, 0, 0.6389], ["F", "2a", 0.7684, 0, 0.9317], ["F", "2a", 0.885, 0, 0.6891]], "relaxed_in": "r²SCAN+U (U = 1.7 eV on Mn)", "starting_structure": "a calculated one from the Materials Project"}, "ground_state": {"method": "r²SCAN+U", "program": "dft", "energy_above_hull_meV_per_atom": 27, "magnetic_order": "antiferromagnetic"}, "notes_on_the_results": {"notes": ["The longitudinal e is largest in size along (x, y, z) = (−0.63, 0.00, 0.78), at +0.37 C/m². Of that, −0.10 comes from the electrons with the atoms held, and +0.47 from the atoms' shifts.", "A plate's most nearly longitudinal thickness vibration has a coupling k² of up to 1.3%, with the plate's normal along (x, y, z) = (−0.67, 0.00, 0.74). Along it, the static permittivity with the cell held is 9.5, and the stiffness against stretching is 124 GPa. A shear thickness vibration's k² is up to 0.9%, with the normal along (x, y, z) = (−0.58, 0.50, 0.65). Its motion is along (x, y, z) = (−0.64, −0.41, 0.65), with an e of 0.27 C/m² in size and a stiffness at zero field of 90.4 GPa. The static permittivity along that normal is 10.0.", "In a film that its substrate holds in the plane, the transverse coefficient e₃₁,f, which is the charge on its faces for a stretch in the plane, is up to 0.18 C/m² in size, with the film's normal along (x, y, z) = (0.36, 0.00, 0.93). With that normal, e₃₁,f is +0.18 C/m² for a stretch along (x, y, z) = (0.93, 0.00, −0.36), against +0.04 for one across that. Of the +0.18, −0.05 comes from the electrons with the atoms held, and +0.23 from the atoms' shifts, to which the vibration at 470 cm⁻¹ (93% F, by kinetic energy) gives +0.17. The harvesting figure e₃₁,f²/ε is up to 0.34 GPa, with the normal along (x, y, z) = (0.36, 0.00, 0.93), where the film's relative permittivity is 10.6.", "In size, the largest longitudinal d is 3.2 pC/N, along (x, y, z) = (−0.63, 0.00, 0.78). The largest voltage coefficient g of a plate with electrodes on its faces, which is d over the free crystal's permittivity, both along its normal, is 37.7 mV m/N, along (x, y, z) = (−0.66, 0.00, 0.75). The largest shear coefficient of any cut is 3.3 pC/N in size, with the field along (x, y, z) = (−0.06, 0.00, 1.00), and the shear in a plane that contains the field. The hydrostatic coefficient, which is the polarisation that an equal pressure on all sides gives, is 2.8 pC/N in size.", "For comparison, the crystal was relaxed again and calculated wholly in PBEsol, with a U of 3.9 eV on Mn. Its volume there is 1.0% larger. Its gap on the k-mesh is then 1.34 eV. That gives a largest longitudinal e of 0.36 C/m² and d of 3.7 pC/N. That relaxation, and any run in PBEsol with phonons or Berry phases, count in this record's times, but not in its values."]}, "run_times": {"this_property": ["r²SCAN+U finite-difference Γ-point phonons with their ground state (36 atoms, 60 k-points, spin-polarised): 3.3 h on 16 vCPUs (Intel Xeon).", "r²SCAN+U single point with Berry-phase polarisation, 122 runs (36 atoms, spin-polarised): from 44 s (72 k-points) to 3.8 min (120 k-points) on 16 vCPUs, summing to 4.0 h.", "HSE06 single point (36 atoms, 18 k-points, spin-polarised): 12 min on 16 vCPUs (AMD EPYC).", "HSE06 DFPT permittivity and Born charges with their ground state (36 atoms, 18 k-points, further k-points of its own for the field's response, spin-polarised): 23 min on 32 vCPUs (Intel Xeon).", "PBEsol+U single point, 3 runs (36 atoms, spin-polarised): from 15 s (24 k-points) to 67 s (120 k-points) on 16 vCPUs (Intel Xeon), summing to 1.9 min.", "PBEsol+U search for the lowest filling of the orbitals (36 atoms, 8 k-points, spin-polarised, light settings): 40 s on 4 vCPUs (Intel Xeon).", "PBEsol+U relaxation (36 atoms, 24 k-points, spin-polarised, 8 steps): 44 s on 16 vCPUs (Intel Xeon).", "PBEsol+U single point with band energies, 3 runs (36 atoms, 120 k-points, spin-polarised): from 55 s (bands at 30 k-points) to 2.2 min (bands at 108 k-points) on 16 vCPUs, summing to 5.3 min.", "PBEsol+U DFPT Γ-point phonons, permittivity and Born charges with their ground state (36 atoms, 72 k-points, further k-points of its own for the field's response, spin-polarised): 39 min on 16 vCPUs (Intel Xeon).", "PBEsol+U single point with Berry-phase polarisation, 13 runs (36 atoms, 120 k-points, spin-polarised): 49 s to 2.1 min each on 16 vCPUs, summing to 21 min.", "Together these used 150 vCPU-hours."]}}